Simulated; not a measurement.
{"formula": "CoGa2", "space_group": "P4/mmm", "property": "phonon-limited electrical resistivity", "method": {"name": "An attempt at harmonic phonons and their coupling to each spin's electrons by linear response in PBEsol, without spin–orbit coupling", "program": "dft", "known_error": "It leaves out magnons and disorder of the spins, and in our tests it gave 0.24 to 0.79 times the measured resistivities of seven magnets that are ordered at 300 K, and Fe's current a polarisation of 21%, against 77% measured in a film (arXiv:2412.20531)."}, "notes": ["It's in PBEsol since we don't run r²SCAN's linear response on magnets."], "caution": "The crystal's structure or ground state is in some doubt; see the notes after the results.", "values": {"resistivity_300K_microohm_cm": null}, "structure": {"cell": {"a": 4.085, "c": 2.626}, "sites": [["Co", "1a", 0, 0, 0], ["Ga", "2e", 0, 0.5, 0.5]], "relaxed_in": "r²SCAN", "starting_structure": "a calculated one, made by putting other elements into a structure from the Materials Project or the Crystallography Open Database and relaxing it with the learned potential PET-OMat"}, "ground_state": {"method": "r²SCAN", "program": "dft", "energy_above_hull_meV_per_atom": 0, "magnetic_order": "ferromagnetic", "kind_of_order_is_decided_in_this_method": false}, "notes_on_the_results": {"notes": ["No value is given. PBEsol loses its moments, so the response would be of another state than the ground state's. Either state may be the real one.", "The remaining notes are on the crystal's structure and ground state.", "The magnetic order is undecided, since the lowest states are too close to rank with confidence. DFT often gives a metal weak moments that the real one lacks, so this one's may not be real."]}, "run_times": {"this_property": ["PBEsol single point (3 atoms, 192 k-points, spin-polarised): 5 s on 4 vCPUs (AMD EPYC).", "PBEsol relaxation, 2 runs (3 atoms): 7 s (882 k-points, 5 steps) and 14 s (4,608 k-points, 4 steps) on 4 vCPUs (AMD EPYC).", "PBEsol relaxation (3 atoms, 4,608 k-points, spin-polarised, 2 steps): 9 s on 16 vCPUs (AMD EPYC).", "Together these used 4.1 vCPU-minutes."]}}